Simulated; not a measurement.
{"formula": "La3Ir3Si", "space_group": "C2/m", "property": "relaxed structure and formation energy", "method": {"name": "r²SCAN", "program": "our DFT code", "known_error": "On alloys and other crystals with few anions or none in our tests, it missed measured formation enthalpies by 0.05 eV per atom and volumes by 1.5% on average. Its competing phases and elements may have used any of our builds. Put on one zero, their energies agreed within 0.13 meV per atom in nine of ten, but about one magnetic run in fifty ended in another state."}, "notes": ["A learned potential took the relaxation's first steps, and DFT finished it. No distortion of lower symmetry was looked for, except any that an order of spins or orbitals brings, so the crystal may be unstable against one.", "The values with spin–orbit coupling rest on a further run, with no atom moved. All the others leave it out. In our tests on six compounds, our DFT code and VASP differed by 0.01 eV per atom on average in the coupling's effect on the formation energy.", "The hull is built from a list of measured and predicted phases of these elements, in the same method. Most of those were relaxed by a learned potential and then loosely by DFT, which in a few left the potential's cell as it was.", "In our tests the cohesive energies of 22 transition metals missed by 0.4 eV per atom on average, and a compound carries its elements' errors in proportion.", "The states at the Fermi level are averaged over about 0.1 eV.", "A label such as La1 counts that element's sites, in the structure's order.", "The formation energy is relative to double hcp La, fcc Ir and diamond Si.", "Our list of phases has no other structure of this formula, so none was compared."], "structure": {"cell": {"a": 11.155, "b": 4.151, "c": 14.853, "beta": 110.18}, "sites": [["La", "4i", 0.0128, 0, 0.38], ["La", "4i", 0.1056, 0, 0.9264], ["La", "4i", 0.2336, 0, 0.2176], ["Ir", "4i", 0.3055, 0, 0.4566], ["Ir", "4i", 0.377, 0, 0.925], ["Ir", "4i", 0.4571, 0, 0.758], ["Si", "4i", 0.2721, 0, 0.6116]], "relaxed_in": "r²SCAN", "before_relaxation": {"source": "a calculated one from the Alexandria database", "space_group": "C2/m", "cell": {"a": 11.019, "b": 4.154, "c": 14.989, "beta": 109.94}, "sites": [["La", "4i", 0.014, 0, 0.3805], ["La", "4i", 0.1053, 0, 0.9263], ["La", "4i", 0.2373, 0, 0.2201], ["Ir", "4i", 0.3151, 0, 0.459], ["Ir", "4i", 0.3761, 0, 0.9243], ["Ir", "4i", 0.4573, 0, 0.7583], ["Si", "4i", 0.271, 0, 0.6107]]}}, "values": {"formation_energy_eV_per_atom": -0.863, "energy_above_hull_meV_per_atom": 65, "cohesive_energy_eV_per_atom": 6.27, "band_gap_eV": 0.0, "states_at_fermi_level_per_eV_per_atom": 0.5, "unenhanced_sommerfeld_coefficient_mJ_per_K2_per_mol_of_atoms": 1.18, "density_g_per_cm3": 10.51, "volume_Å3_per_atom": 23.05, "magnetic_order": "none", "formation_energy_with_spin_orbit_eV_per_atom": -0.843, "band_gap_with_spin_orbit_eV": 0.0, "states_at_fermi_level_with_spin_orbit_per_eV_per_atom": 0.49, "dimensions_of_bonding": 3, "is_polar": false, "nearest_neighbours_Å": {"Ir–Si": 2.34, "Ir–Ir": 2.88, "La–Ir": 2.92}, "neighbours": {"La1": "7 Ir at 3.02 to 3.57 Å, 3 Si (2 at 3.14 and 1 at 3.22 Å) and 3 La (1 at 3.67 and 2 at 3.83 Å) [1 more Si at 3.65 Å]", "La2": "7 Ir at 2.99 to 3.28 Å and 6 La at 3.65 to 3.84 Å", "La3": "6 Ir at 2.92 to 3.36 Å, 2 Si at 3.30 Å and 5 La (1 at 3.65, 2 at 3.83 and 2 at 3.84 Å)", "Ir1": "3 Si (2 at 2.34 and 1 at 2.46 Å), 2 Ir at 2.93 Å and 6 La at 3.06 to 3.57 Å", "Ir2": "2 Ir at 2.88 and 2.91 Å and 7 La at 2.92 to 3.28 Å", "Ir3": "1 Si at 2.43 Å, 1 Ir at 2.91 Å and 7 La at 3.02 to 3.34 Å", "Si": "4 Ir (2 at 2.34, 1 at 2.43 and 1 at 2.46 Å) and 5 La (2 at 3.14, 1 at 3.22 and 2 at 3.30 Å) [1 more La at 3.65 Å]"}, "shortest_distances_of_other_pairs_Å": {"Si–Si": 3.8}, "lowest_mixture_of_other_formulas": [{"formula": "LaIr", "space_group": "P6_3/mmc", "share_of_atoms": 0.571, "formation_energy_eV_per_atom": -0.8, "structure_is_from": "Alexandria"}, {"formula": "LaIrSi", "space_group": "P2_13", "share_of_atoms": 0.429, "formation_energy_eV_per_atom": -1.099, "structure_is_from": "the Materials Project"}], "energy_above_that_mixture_meV_per_atom": 65}, "notes_on_the_results": {"notes": ["The relaxed crystal is itself among the listed phases, one from Alexandria.", "No lower state came from starting with parallel spins."]}, "run_times": {"relaxation_and_ground_state": ["The learned potential PET-MAD, first guess at the structure, which DFT may not use (14 atoms): 15 s on 4 vCPUs (AMD EPYC).", "Our DFT code, r²SCAN single point, 2 runs (14 atoms): 23 s (120 k-points, light settings) and 36 s (36 k-points, spin-polarised) on 4 vCPUs (AMD EPYC).", "Our DFT code, r²SCAN single point, 3 runs (14 atoms): from 13 s to 17 s (both of those: 120 k-points, spin-polarised, light settings) on 16 vCPUs (AMD EPYC), summing to 46 s.", "Our DFT code, r²SCAN relaxation (14 atoms, 144 k-points, 8 steps): 29 s on 16 vCPUs (AMD EPYC).", "Our DFT code, r²SCAN single point with band energies (14 atoms, 144 k-points, bands at 225 k-points): 43 s on 16 vCPUs (AMD EPYC).", "Our DFT code, r²SCAN single point with density of states (14 atoms, 98 k-points, 784-point k-mesh for the density of states): 19 s on 16 vCPUs (AMD EPYC).", "Our DFT code, r²SCAN+SOC single point with density of states (14 atoms, 98 k-points, 784-point k-mesh for the density of states): 87 s on 16 vCPUs (AMD EPYC).", "Together these used 65 vCPU-minutes."]}}